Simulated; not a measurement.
{"formula": "ZrRhPt6", "space_group": "P4/mmm", "property": "plasma frequency and Fermi velocity", "method": {"name": "r²SCAN", "program": "The DFT code and BoltzTraP2 26.3.1", "known_error": "In our tests on 28 metals, its plasma frequencies missed the measured ones by 13% in the median and were mostly too high, most of all in the magnets Fe and FeSn, at 1.7 and 2.6 times the measured."}, "notes": ["BoltzTraP2 interpolated the bands from 1035 irreducible k-points. The sums over the Fermi surface are at 300 K, without spin–orbit coupling. The plasma frequency is Drude's, unscreened. All electrons are taken to have one mean free path λ, which isn't calculated. Correlations that make electrons heavier are left out.", "These are the figures of the magnetic order that is given, and can change much with that order.", "The remaining notes are on the crystal's structure and ground state.", "The magnetic orders were compared without spin–orbit coupling, which is strong on Rh, and can change which is lowest.", "r²SCAN can give a metal moments that are too large, or that the real one lacks, and can choose the wrong order."], "values": {"plasma_frequency_eV": 4.42, "rms_fermi_velocity_1e5_m_per_s": 3.67, "resistivity_times_mean_free_path_1e-16_ohm_m2": 10.8, "lowest_plasma_frequency_eV": 4.21, "highest_plasma_frequency_eV": 4.52, "resistivity_times_mean_free_path_along_best_axis_1e-16_ohm_m2": 10.7, "resistivity_times_mean_free_path_along_worst_axis_1e-16_ohm_m2": 11.2, "spin_polarisation_of_current_percent": 15}, "structure": {"cell": {"a": 5.604, "c": 3.993}, "sites": [["Zr", "1a", 0, 0, 0], ["Rh", "1c", 0.5, 0.5, 0], ["Pt", "2f", 0, 0.5, 0], ["Pt", "4k", 0.2527, 0.2527, 0.5]], "relaxed_in": "r²SCAN", "starting_structure": "a calculated one from the Alexandria database"}, "ground_state": {"method": "r²SCAN", "program": "dft", "energy_above_hull_meV_per_atom": 58, "magnetic_order": "ferromagnetic"}, "notes_on_the_results": {"notes": ["The plasma frequency is 4.52 eV in the ab plane and 4.21 along c, with a root mean square of 4.42.", "The resistivity times λ is 10.7 × 10⁻¹⁶ Ω m² in the ab plane and 11.2 along c, with a harmonic mean of 10.8.", "The mean plasma frequency is 3.36 eV for the majority spin and 2.88 eV for the minority spin, which add in squares. In these sums the two spins have 0.29 and 0.58 states per eV and atom, with root-mean-square velocities of 4.86 and 2.91 × 10⁵ m/s. With one relaxation time, the current's spin polarisation is 15%, in favour of the majority spin."]}, "run_times": {"this_property": ["r²SCAN single point with band energies, 8 runs (8 atoms, 784 k-points, spin-polarised): from 10 s (bands at 165 k-points) to 45 s (bands at 517 k-points) on 16 vCPUs, summing to 3.4 min.", "BoltzTraP2, band interpolation and Boltzmann transport, 4 runs (8 atoms): from 10 s (19 bands, 70 irreducible k-points) to 21 s (20 bands, 1,035 irreducible k-points) on 4 vCPUs (AMD EPYC), summing to 63 s.", "Together these used 59 vCPU-minutes."]}}